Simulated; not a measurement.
{"formula": "C15H10Cl2O", "space_group": "P-1", "property": "point defect", "of": {"defect": "Cl vacancy", "site": ["Cl", "2i", 0.0729, 0.9393, 0.1074]}, "method": {"name": "DD-RSH-CAM supercell at one k-point, with the atoms held where r²SCAN+rVV10 left them after a search in PBEsol, and corrected for its size", "program": "VASP 6.6.1, with our DFT code for the band gap and the permittivities, and pydefect 0.10.1 for the correction", "known_error": "Seven anion vacancies' levels were 0.2 eV from measured ones on average."}, "notes": ["The remaining notes are on the crystal's structure and ground state.", "In a crystal of molecules, the gap in r²SCAN+rVV10 was typically 35 to 45% narrower than by G₀W₀ in our tests."], "caution": "Some of these results are doubtful; see the notes after them.", "structure": {"cell": {"a": 5.83, "b": 7.149, "c": 14.552, "alpha": 102, "beta": 95.1, "gamma": 93.11}, "sites": [["C", "2i", -0.0008, 0.206, 0.4623], ["C", "2i", 0.0163, 0.0714, 0.2918], ["C", "2i", 0.0684, 0.6373, 0.3773], ["C", "2i", 0.0838, 0.0309, 0.7951], ["C", "2i", 0.1025, 0.519, 0.2084], ["C", "2i", 0.114, 0.903, 0.6309], ["C", "2i", 0.152, 0.7069, 0.4679], ["C", "2i", 0.1977, 0.5436, 0.3025], ["C", "2i", 0.2217, 0.4368, 0.1338], ["C", "2i", 0.3099, 0.1116, 0.8071], ["C", "2i", 0.3416, 0.9827, 0.642], ["C", "2i", 0.4161, 0.477, 0.3202], ["C", "2i", 0.4365, 0.0878, 0.7297], ["C", "2i", 0.4381, 0.3744, 0.1539], ["C", "2i", 0.465, 0.6089, 0.7535], ["H", "2i", 0.0666, 0.4318, 0.8063], ["H", "2i", 0.1118, 0.3432, 0.6426], ["H", "2i", 0.1476, 0.4189, 0.0614], ["H", "2i", 0.1921, 0.134, 0.3009], ["H", "2i", 0.3332, 0.7016, 0.491], ["H", "2i", 0.2988, 0.664, 0.7401], ["H", "2i", 0.3849, 0.1904, 0.8759], ["H", "2i", 0.3884, 0.8485, 0.2614], ["H", "2i", 0.445, 0.9654, 0.583], ["H", "2i", 0.4928, 0.4909, 0.3922], ["O", "2i", 0.2112, 0.222, 0.4779], ["Cl", "2i", 0.0729, 0.9393, 0.1074], ["Cl", "2i", 0.4094, 0.7295, 0.9381]], "relaxed_in": "r²SCAN+rVV10", "starting_structure": "a measured one from the Crystallography Open Database"}, "values": {"host_band_gap_eV": 4.21, "stable_charges": [1, 0], "transition_levels": [{"charges": "+1/0", "above_valence_band_eV": 0.06, "below_conduction_band_eV": 4.14}]}, "ground_state": {"method": "r²SCAN+rVV10", "program": "our DFT code", "energy_above_hull_meV_per_atom": 218, "magnetic_order": "none"}, "notes_on_the_results": {"notes": ["Charges from +3 to −1 were calculated, in a supercell of 112 atoms whose images lie 9.0 Å apart. There, at one mean-value k-point, away from Γ, VASP relaxed nine defect structures with PBEsol, and then, with r²SCAN+rVV10, the best at each charge that the defect held. A relaxation stops, often at its first step in the second functional, once it is predicted to gain under 4 meV more in the first or 8 meV in the second, and that gain is counted. One that runs out of steps may have up to 50 meV left. The size correction (after Kumagai and Oba) uses a static permittivity of 2.7 to 5.0 by axis. Of two sites it is on the one that is lowest at a charge of +1, by 0.38 eV in PBEsol. Its other charges were started only there, and on another site its levels may differ.", "VASP then ran DD-RSH-CAM on three of the defect's structures and on the perfect cell, with the atoms held. Those are the states that were stable in r²SCAN or might become so, and the hybrid hasn't tested any other charge. The valence-band top is the perfect cell's highest level, moved by r²SCAN's step from its k-point to the true top, and the gap of 4.2 eV is DD-RSH-CAM's by our DFT code. DD-RSH-CAM's share of exact exchange falls from 100% at short range to 30% at long range, which is the inverse of the crystal's electronic permittivity, and is half way between at 0.4 Å.", "As the Fermi level rises through the gap, the defect's charge goes from +1 to 0. (+1/0) lies 0.06 eV above the valence-band top and 4.14 eV below the conduction-band bottom. No negative state was found to be stable in the gap (though the crossing (0/−1) lies only 0.29 eV inside the conduction band).", "Counting from the valence-band top, the study from r²SCAN+rVV10's energies, in HSE06's gap of 3.0 eV, has no level in the gap.", "At a charge of +1, its nearest C (at first 1.74 Å away) moves about 0.2 Å outwards. At a charge of 0, with one unpaired electron and 69% of the atoms' spin on one C, its nearest C (at first 1.74 Å away) moves about 0.05 Å inwards.", "At a charge of +1, DD-RSH-CAM leaves a force of 0.9 eV/Å, net of any in the perfect cell, on an atom, so that state might gain up to some tenths of an eV by relaxing.", "The level (+1/0) lies so near the valence-band top that the charge +1 may not be stable. In our tests on nine oxides of Zn, Cd or main-group metals, DD-RSH-CAM's gap was always wider than the measured one, by 0.7 eV on average. So this gap may be too wide, and levels may lie nearer one edge or both than is given."]}, "run_times": {"this_property": ["Our DFT code, r²SCAN DFPT permittivity and Born charges with their ground state (56 atoms, 32 k-points, further k-points of its own for the field's response): 43 s on 16 vCPUs (Intel Xeon).", "Our DFT code, RPA@r²SCAN dielectric matrix at one q-point with its ground state (56 atoms, 2 k-points, 2,458 empty bands, 100 eV screening cutoff): 3.1 min on 16 vCPUs (Intel Xeon).", "Our DFT code, DD-RSH-CAM single point (56 atoms, 24 k-points): 4.5 min on 32 vCPUs (Intel Xeon).", "Our DFT code, DD-RSH-CAM's screened stand-in single point with band energies (56 atoms, 24 k-points, bands at 2 k-points): 4.3 min on 32 vCPUs (Intel Xeon).", "Our DFT code, r²SCAN single point, 2 runs (56 atoms): 6 s (24 k-points) and 15 s (72 k-points) on 16 vCPUs (AMD EPYC).", "Our DFT code, r²SCAN single point with band energies, 3 runs (56 atoms): from 8 s (24 k-points, bands at 22 k-points) to 24 s (24 k-points, bands at 54 k-points) on 16 vCPUs, summing to 49 s.", "Our DFT code, HSE06 single point with band energies (56 atoms, 24 k-points, bands at 2 k-points): 7.2 min on 32 vCPUs (Intel Xeon).", "Our DFT code, r²SCAN DFPT Γ-point phonons, permittivity and Born charges with their ground state (56 atoms, 32 k-points, further k-points of its own for the field's response): 6.3 min on 16 vCPUs (Intel Xeon).", "pydefect, finite-size charge corrections, 10 runs: 2 to 5 s each on 4 vCPUs (Intel Xeon), summing to 35 s.", "Its runs, timed or not, include those on the perfect crystal, and the semilocal search for the defect's structures."]}}